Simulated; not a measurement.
{"formula": "LaFeNiSi2", "space_group": "I-4m2", "property": "magnetocrystalline anisotropy and orbital moments", "method": {"name": "r²SCAN with spin–orbit coupling, in the projected form, by second variation, summed by tetrahedra", "program": "dft", "known_error": "On 20 ferromagnetic metals in our tests, given their measured structures and orders, it had the measured easy direction for 16 and the anisotropy constant within a factor of two for 10, but another order can reverse its sign. r²SCAN has no unique form for spins that can tilt. On 60 random magnets with small cells, in the DFT code but with smearing, older PAW data and coarser k-meshes, the spin–orbit part in its multicollinear form, which we trust less, differed from the projected form's by a median of 21%, and had the other sign for 6. In the projected form, second variation came within 10% of self-consistent runs for 56 of the 58 of those that had both."}, "notes": ["The anisotropy is for 0 K, and includes the dipolar energy. We haven't tested the orbital moments against measurements.", "The remaining notes are on the crystal's structure and ground state.", "r²SCAN puts the magnetic metals Cr, Fe and Co too low in energy beside many of their compounds, so one that has been made can seem unstable, most of all where that element is among its competing phases.", "r²SCAN can give a metal moments that are too large, or that the real one lacks, and can choose the wrong order."], "values": {"anisotropy_constant_MJ_per_m3": 0.4, "anisotropy_energy_meV_per_magnetic_atom": 0.21, "easy_axis": "[1 −1 0]", "hard_axis": "c", "direction_is_clear_of_the_k_point_error": true, "orbital_moments_μB": {"spins along [1 −1 0]": {"Fe": 0.065, "Ni": 0.004}, "spins along [110]": {"Fe": 0.062, "Ni": 0.003}}}, "structure": {"cell": {"a": 4.114, "c": 9.845}, "sites": [["La", "2a", 0, 0, 0], ["Fe", "2c", 0, 0.5, 0.25], ["Ni", "2d", 0, 0.5, 0.75], ["Si", "4e", 0, 0, 0.3641]], "relaxed_in": "r²SCAN", "starting_structure": "a calculated one from the Alexandria database"}, "ground_state": {"method": "r²SCAN", "program": "dft", "energy_above_hull_meV_per_atom": 34, "magnetic_order": "antiferromagnetic"}, "notes_on_the_results": {"notes": ["In the calculated order, spins are opposed in all of the Fe–Fe pairs at 4.11 Å and in half at 5.72 Å. The real crystal's pattern can be another.", "Spin–orbit coupling is added to the collinear state by second variation. In r²SCAN the spin moments within atomic spheres are Fe ±2.25 μB.", "The easiest direction is [1 −1 0]. Spins along [110] cost 0.208 meV per magnetic atom more, and along c, the hardest, 0.664. The barrier between the first two is K = 0.40 MJ/m³, to within about 0.08 from the k-points and how they are summed. The order has less symmetry than the crystal, and this is for the domain whose spins are reversed by the shortest step along [1 −1 1] and kept by that along [111].", "In meV per magnetic atom, the energy along [110] less that along [1 −1 0] is made of +0.129 from spin–orbit coupling in second variation with smearing, +0.080 from removing the smearing and +0.000 from the dipolar fields between the atoms (without a sample's shape). Half the change in each element's spin–orbit energy is La +0.039, Fe +0.060, Ni +0.020, Si −0.001. That splits what two elements cause together equally between them, and would add up to the first part if second order were exact. The shares leave out what removing the smearing adds, so they are at best a rough guide to which element causes the anisotropy.", "Orbital moments are means over a site's atoms, projected on orthogonalised (Löwdin) atomic orbitals, in second variation, and positive where parallel to the atom's spin.", "The dipolar part is summed over the spin density of the run without spin–orbit coupling. It leaves out each atom's field on itself, taking an atom to be all the points that lie nearest to it.", "In its projected form, r²SCAN sees the spin density only along the direction that is being tested, so a tilt of the spins away from that direction has no exchange field.", "The finest k-mesh has 6,912 points. The directions' energies are summed on it by tetrahedra, which have no smearing but converge more slowly with the k-mesh. The density, the spin and orbital moments and the elements' shares have a Gaussian smearing of 0.1 eV. The PAW data and the cutoff, of 561 eV, are the defaults of the DFT code."]}, "run_times": {"this_property": ["r²SCAN single point (10 atoms, 256 k-points, spin-polarised): 26 s on 4 vCPUs (Intel Xeon).", "NumPy and SciPy, dipolar sum over the spin density: 3 s on 4 vCPUs (Intel Xeon).", "r²SCAN single point with force-theorem magnetic anisotropy, continued from the converged state, 3 runs (10 atoms, 256 k-points, spin-polarised): from 1.8 min to 20 min (6,912-point k-mesh for the non-self-consistent bands) on 4 vCPUs (Intel Xeon), summing to 30 min.", "Together these used 2.0 vCPU-hours."]}}